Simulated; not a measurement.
{"formula": "Sc4FeIr3", "space_group": "I4/mmm", "property": "magnetocrystalline anisotropy and orbital moments", "method": {"name": "r²SCAN with spin–orbit coupling, in the projected form, by second variation, summed by tetrahedra", "program": "dft", "known_error": "On 20 ferromagnetic metals in our tests, given their measured structures and orders, it had the measured easy direction for 16 and the anisotropy constant within a factor of two for 10, but another order can reverse its sign. r²SCAN has no unique form for spins that can tilt. On 60 random magnets with small cells, in the DFT code but with smearing, older PAW data and coarser k-meshes, the spin–orbit part in its multicollinear form, which we trust less, differed from the projected form's by a median of 21%, and had the other sign for 6. In the projected form, second variation came within 10% of self-consistent runs for 56 of the 58 of those that had both."}, "notes": ["In the calculated order, spins are opposed in all of the Fe–Fe pairs at 4.48 Å and in none at 6.34 Å. The real crystal's pattern can be another.", "With so heavy an element, second variation can be a third off a self-consistent result.", "The anisotropy is for 0 K, and includes the dipolar energy. We haven't tested the orbital moments against measurements.", "An element's sites are numbered as they come in the structure.", "The remaining notes are on the crystal's structure and ground state.", "r²SCAN puts the magnetic metals Cr, Fe and Co too low in energy beside many of their compounds, so one that has been made can seem unstable, most of all where that element is among its competing phases.", "r²SCAN can give a metal moments that are too large, or that the real one lacks, and can choose the wrong order."], "values": {"anisotropy_constant_MJ_per_m3": 1.27, "anisotropy_energy_meV_per_magnetic_atom": 1.1, "easy_axis": "c", "hard_axis": "[1 −1 0]", "direction_is_clear_of_the_k_point_error": true, "orbital_moments_μB": {"spins along c": {"Fe": 0.026, "Ir1": 0.004, "Ir2": 0.007}, "spins along [110]": {"Fe": 0.06, "Ir1": 0.009, "Ir2": 0.017}}}, "structure": {"cell": {"a": 4.484, "c": 13.204}, "sites": [["Sc", "8g", 0, 0.5, 0.1259], ["Fe", "2a", 0, 0, 0], ["Ir", "2b", 0, 0, 0.5], ["Ir", "4e", 0, 0, 0.2492]], "relaxed_in": "r²SCAN", "starting_structure": "a calculated one from the Alexandria database"}, "ground_state": {"method": "r²SCAN", "program": "dft", "energy_above_hull_meV_per_atom": 48, "magnetic_order": "antiferromagnetic"}, "notes_on_the_results": {"notes": ["Spin–orbit coupling is added to the collinear state by second variation. In r²SCAN the spin moments within atomic spheres are Fe ±2.38, Ir1 ±0.06, Ir2 ±0.08 μB.", "The easiest direction is c. Spins along [110] cost 1.06 meV per magnetic atom more, and along [1 −1 0], the hardest, 6.38. The barrier between the first two is K = 1.27 MJ/m³, to within about 0.05 from the k-points and how they are summed. The order has less symmetry than the crystal, and this is for the domain whose spins are reversed by the shortest step along [1 −1 1] and kept by that along [111].", "In meV per magnetic atom, the energy along [110] less that along c is made of +1.04 from spin–orbit coupling in second variation with smearing, +0.02 from removing the smearing and +0.00 from the dipolar fields between the atoms (without a sample's shape). Half the change in each element's spin–orbit energy is Sc +0.04, Fe −0.38, Ir +1.27. That splits what two elements cause together equally between them, and would add up to the first part if second order were exact.", "Orbital moments are means over a site's atoms, projected on orthogonalised (Löwdin) atomic orbitals, in second variation, and positive where parallel to the atom's spin.", "The dipolar part is summed over the spin density of the run without spin–orbit coupling. It leaves out each atom's field on itself, taking an atom to be all the points that lie nearest to it.", "In its projected form, r²SCAN sees the spin density only along the direction that is being tested, so a tilt of the spins away from that direction has no exchange field.", "The finest k-mesh has 4,374 points. The directions' energies are summed on it by tetrahedra, which have no smearing but converge more slowly with the k-mesh. The density, the spin and orbital moments and the elements' shares have a Gaussian smearing of 0.1 eV. The PAW data and the cutoff, of 627 eV, are the defaults of the DFT code."]}, "run_times": {"this_property": ["r²SCAN single point (16 atoms, 162 k-points, spin-polarised): 48 s on 8 vCPUs (Intel Xeon).", "NumPy and SciPy, dipolar sum over the spin density: 11 s on 8 vCPUs (Intel Xeon).", "r²SCAN single point with force-theorem magnetic anisotropy, continued from the converged state, 2 runs (16 atoms, 162 k-points, spin-polarised): 6.8 min (1,296-point k-mesh for the non-self-consistent bands) and 15 min (4,374-point k-mesh for the non-self-consistent bands) on 8 vCPUs (Intel Xeon).", "Together these used 3.0 vCPU-hours."]}}